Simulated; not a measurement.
{"formula": "Fe2CoB2", "space_group": "Immm", "property": "relaxed structure and formation energy", "method": {"name": "r²SCAN", "program": "dft", "known_error": "On magnetic metals in our tests, it missed measured formation enthalpies by 0.08 eV per atom and volumes by 2% on average. Its competing phases and elements may have used any of our builds. Put on one zero, their energies agreed within 0.13 meV per atom in nine of ten, but about one magnetic run in fifty ended in another state."}, "notes": ["A learned potential took the relaxation's first steps, and DFT finished it. No distortion of lower symmetry was looked for, except any that an order of spins or orbitals brings, so the crystal may be unstable against one.", "The hull is built from a list of measured and predicted phases of these elements, in the same method. Most of those were relaxed by a learned potential and then loosely by DFT, which in a few left the potential's cell as it was.", "In our tests the cohesive energies of 22 transition metals missed by 0.4 eV per atom on average, and a compound carries its elements' errors in proportion.", "The states at the Fermi level are averaged over about 0.1 eV.", "Our list of phases has no other structure of this formula, so none was compared.", "r²SCAN puts the magnetic metals Cr, Fe and Co too low in energy beside many of their compounds, so one that has been made can seem unstable, most of all where that element is among its competing phases. In our tests, the formation energies of CoSb, Co₂P, Zr₂Co, HfCo₂, FeGe, FeSi and Cr₃Si lay about 0.1 to 0.2 eV per atom above measured ones, but those of Pt's alloys with Cr or Fe (CrPt₃, FePt, FePt₃ and Fe₃Pt) lay about as far below.", "r²SCAN can give a metal moments that are too large, or that the real one lacks, and can choose the wrong order."], "structure": {"cell": {"a": 3.057, "b": 4.369, "c": 6.496}, "sites": [["Fe", "4i", 0, 0, 0.2984], ["Co", "2b", 0, 0.5, 0.5], ["B", "4g", 0, 0.2987, 0]], "relaxed_in": "r²SCAN", "before_relaxation": {"source": "a calculated one from the Alexandria database", "space_group": "Immm", "cell": {"a": 3.025, "b": 4.399, "c": 6.516}, "sites": [["Fe", "4i", 0, 0, 0.3027], ["Co", "2b", 0, 0.5, 0.5], ["B", "4g", 0, 0.3001, 0]]}}, "values": {"formation_energy_eV_per_atom": -0.173, "energy_above_hull_meV_per_atom": 89, "cohesive_energy_eV_per_atom": 5.46, "band_gap_eV": 0.0, "states_at_fermi_level_per_eV_per_atom": 0.68, "unenhanced_sommerfeld_coefficient_mJ_per_K2_per_mol_of_atoms": 1.6, "density_g_per_cm3": 7.36, "volume_Å3_per_atom": 8.68, "magnetic_order": "ferromagnetic", "kind_of_order_is_decided_in_this_method": true, "net_moment_μB_per_formula_unit": 5.44, "dimensions_of_bonding": 3, "is_polar": false, "nearest_neighbours_Å": {"B–B": 1.76, "Co–B": 2.01, "Fe–B": 2.2}, "neighbours": {"Fe": "6 B (4 at 2.20 and 2 at 2.34 Å), 4 Co (2 at 2.47 and 2 at 2.55 Å) and 5 Fe (1 at 2.62 and 4 at 2.74 Å)", "Co": "4 B at 2.01 Å and 8 Fe (4 at 2.47 and 4 at 2.55 Å)", "B": "1 B at 1.76 Å, 2 Co at 2.01 Å and 6 Fe (4 at 2.20 and 2 at 2.34 Å)"}, "shortest_distances_of_other_pairs_Å": {"Co–Co": 3.06}, "lowest_mixture_of_other_formulas": [{"formula": "Fe3B2", "space_group": "P4/mbm", "share_of_atoms": 0.6, "formation_energy_eV_per_atom": -0.254, "structure_is_from": "OQMD"}, {"formula": "CoB", "space_group": "Pnma", "share_of_atoms": 0.32, "formation_energy_eV_per_atom": -0.287, "structure_is_from": "the Materials Project"}, {"formula": "FeCo", "space_group": "Pm-3m", "share_of_atoms": 0.08, "formation_energy_eV_per_atom": -0.219, "structure_is_from": "the Materials Project"}], "energy_above_that_mixture_meV_per_atom": 89}, "notes_on_the_results": {"notes": ["The formation energy is relative to ferromagnetic bcc Fe, ferromagnetic fcc Co (lower in r²SCAN than its usual form) and α-rhombohedral B."]}, "run_times": {"relaxation_and_ground_state": ["The learned potential PET-OMat, first guess at the structure, which DFT may not use (5 atoms): 10 s on 4 vCPUs (AMD EPYC).", "r²SCAN single point, 10 runs: from 8 s (5 atoms, 240 k-points, spin-polarised) to 24 s (5 atoms, 2,048 k-points, spin-polarised) on 4 vCPUs (AMD EPYC), summing to 2.8 min.", "r²SCAN single point, 8 runs (spin-polarised): from 8 s (10 atoms, 540 k-points, light settings) to 17 s (20 atoms, 480 k-points) on 16 vCPUs (AMD EPYC), summing to 88 s.", "r²SCAN relaxation, 6 runs (spin-polarised): from 8 s (5 atoms, 864 k-points, 6 steps) to 29 s (20 atoms, 216 k-points, 11 steps) on 16 vCPUs (AMD EPYC), summing to 95 s.", "r²SCAN single point with band energies (5 atoms, 2,048 k-points, bands at 766 k-points, spin-polarised): 12 s on 16 vCPUs (AMD EPYC).", "Together these used 64 vCPU-minutes."]}}